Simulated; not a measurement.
{"formula": "PbCuF5", "space_group": "C2/c", "property": "relaxed structure and formation energy", "method": {"name": "r²SCAN", "program": "dft", "known_error": "On oxides and halides in our tests, it missed measured formation enthalpies by 0.07 eV per atom and volumes by 1% on average. Its competing phases and elements may have used any of our builds. Put on one zero, their energies agreed within 0.13 meV per atom in nine of ten, but about one magnetic run in fifty ended in another state."}, "notes": ["A learned potential took the relaxation's first steps, and DFT finished it. No distortion of lower symmetry was looked for, except any that an order of spins or orbitals brings, so the crystal may be unstable against one.", "The values with spin–orbit coupling rest on a further run, with no atom moved and the spins started along c. All the others leave it out. In our tests on four compounds of Pb, formation energies lay 0.12 eV per atom below measured enthalpies on average without the coupling, and 0.03 below with it.", "The hull is built from a list of measured and predicted phases of these elements, in the same method. Most of those were relaxed by a learned potential and then loosely by DFT, which in a few left the potential's cell as it was.", "In our tests the cohesive energies of 22 transition metals missed by 0.4 eV per atom on average, and a compound carries its elements' errors in proportion.", "Without spin–orbit coupling, which lowers free atoms of Tl, Pb, Bi and Po, the cohesive energy is too high.", "A label such as F1 counts that element's sites, in the structure's order.", "The formation energy is relative to fcc Pb, fcc Cu and F₂ molecules.", "Our list of phases has no other structure of this formula, so none was compared.", "r²SCAN can choose the wrong magnetic order, or give one to a crystal that really has none."], "caution": "Some of these results are doubtful; see the notes after them.", "structure": {"cell": {"a": 9.191, "b": 6.723, "c": 7.667, "beta": 114.71}, "sites": [["Pb", "4e", 0, 0.4545, 0.25], ["Cu", "4a", 0, 0, 0], ["F", "4e", 0, 0.0577, 0.25], ["F", "8f", 0.0145, 0.2797, 0.9697], ["F", "8f", 0.2231, 0.0218, 0.614]], "relaxed_in": "r²SCAN", "before_relaxation": {"source": "a calculated one from the Alexandria database", "space_group": "C2/c", "cell": {"a": 9.238, "b": 6.601, "c": 7.993, "beta": 115.73}, "sites": [["Pb", "4e", 0, 0.4485, 0.25], ["Cu", "4a", 0, 0, 0], ["F", "4e", 0, 0.0744, 0.25], ["F", "8f", 0.012, 0.2934, 0.971], ["F", "8f", 0.2286, 0.021, 0.6173]]}}, "values": {"formation_energy_eV_per_atom": -2.051, "energy_above_hull_meV_per_atom": 55, "cohesive_energy_eV_per_atom": 3.64, "band_gap_eV": 0.21, "gap_is_direct": true, "least_direct_gap_eV": 0.21, "density_g_per_cm3": 5.65, "volume_Å3_per_atom": 15.37, "magnetic_order": "antiferromagnetic", "kind_of_order_is_decided_in_this_method": true, "net_moment_μB_per_formula_unit": 0.0, "formation_energy_with_spin_orbit_eV_per_atom": -1.997, "band_gap_with_spin_orbit_eV": 0.2, "dimensions_of_bonding": 3, "is_polar": false, "nearest_neighbours_Å": {"Cu–F": 1.87, "Pb–F": 2.32}, "neighbours": {"Pb": "7 F at 2.32 to 2.67 Å [distorted PbF₇ pentagonal bipyramid]", "Cu": "6 F (2 at 1.87, 2 at 1.91 and 2 at 1.96 Å) [CuF₆ octahedron]", "F1": "2 Cu at 1.96 Å (157° apart) and 1 Pb at 2.67 Å", "F2": "1 Cu at 1.91 Å and 2 Pb at 2.42 and 2.50 Å", "F3": "1 Cu at 1.87 Å and 1 Pb at 2.32 Å (Cu–F–Pb 179°)"}, "shortest_distances_of_other_pairs_Å": {"Pb–Cu": 3.61, "Cu–Cu": 3.83, "Pb–Pb": 3.88}, "lowest_mixture_of_other_formulas": [{"formula": "PbF3", "space_group": "C2/m", "share_of_atoms": 0.571, "formation_energy_eV_per_atom": -2.312, "structure_is_from": "our own calculations"}, {"formula": "CuF2", "space_group": "P2_1/c", "share_of_atoms": 0.429, "formation_energy_eV_per_atom": -1.833, "structure_is_from": "the Materials Project"}], "energy_above_that_mixture_meV_per_atom": 55}, "notes_on_the_results": {"notes": ["Through its 7 F, Pb shares edges with 2 Pb and 2 Cu, and corners with 4 Cu. Through its 6 F, Cu shares edges with 2 Pb, and corners with 4 Pb and 2 Cu (Cu–F–Cu 157°).", "The relaxed crystal is itself among the listed phases, one from Alexandria.", "Against the structure on which the magnetic orders were first compared, the lowest one's relaxation strains the crystal by up to 2.4% and shifts atoms by up to 0.05 Å.", "The band gap is direct, at the zone-boundary point k = (1, 0, −0.5). Here k is in the reciprocal axes of the conventional cell.", "Spin–orbit coupling changes the gap by at most a third, and on average narrows the direct gaps by under a third of the least one, so the bands are taken not to be inverted by it.", "Without a U, the gap in r²SCAN of a compound with moments on an open d shell can be several times too narrow."]}, "run_times": {"relaxation_and_ground_state": ["The learned potential PET-MAD, first guess at the structure, which DFT may not use (14 atoms): 12 s on 4 vCPUs (Intel Xeon).", "r²SCAN single point, 2 runs (14 atoms): 14 s (144 k-points, light settings) and 17 s (48 k-points, spin-polarised) on 4 vCPUs (Intel Xeon).", "r²SCAN single point, 14 runs (spin-polarised): from 9 s (14 atoms, 144 k-points, light settings) to 60 s (14 atoms, 432 k-points) on 16 vCPUs, summing to 7.0 min.", "r²SCAN relaxation, 3 runs (spin-polarised): from 27 s (14 atoms, 196 k-points, 6 steps) to 65 s (28 atoms, 100 k-points, 5 steps) on 16 vCPUs (Intel Xeon), summing to 2.3 min.", "r²SCAN single point with band energies, 3 runs (14 atoms, spin-polarised): from 17 s (60 k-points, bands at 19 k-points) to 94 s (432 k-points, bands at 334 k-points) on 16 vCPUs, summing to 2.2 min.", "r²SCAN+SOC single point with band energies, 2 runs (14 atoms, 60 k-points): 20 s (bands at 19 k-points) and 25 s (with a search for the band edges over many further k-points) on 16 vCPUs (Intel Xeon).", "Together these used 3.3 vCPU-hours."]}}